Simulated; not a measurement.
{"formula": "NiPd12Cu3", "space_group": "P4/mmm", "property": "magnetocrystalline anisotropy and orbital moments", "method": {"name": "r²SCAN with spin–orbit coupling, by second variation with a local stand-in for r²SCAN's exchange–correlation kernel in the spins' response", "program": "dft", "known_error": "On 20 ferromagnetic metals in our tests, given their measured structures and orders, it had the measured easy direction for 15 and the anisotropy constant within a factor of two for 10, but another order can reverse its sign."}, "notes": ["Orbital moments are means over a site's atoms, within atomic spheres, in second variation, and positive where parallel to the atom's spin.", "The finest k-mesh has 1,600 points, with 129 empty bands and a smearing of 0.1 eV.", "The anisotropy is for 0 K, and includes the dipolar energy. We haven't tested the orbital moments against measurements.", "An element's sites are numbered as they come in the structure.", "The remaining notes are on the crystal's structure and ground state.", "r²SCAN can give a metal moments that are too large, or that the real one lacks, and can choose the wrong order."], "caution": "Some of these results are doubtful; see the notes after them.", "structure": {"cell": {"a": 3.841, "c": 15.301}, "sites": [["Ni", "1a", 0, 0, 0], ["Pd", "1c", 0.5, 0.5, 0], ["Pd", "1d", 0.5, 0.5, 0.5], ["Pd", "2h", 0.5, 0.5, 0.2495], ["Pd", "4i", 0, 0.5, 0.1237], ["Pd", "4i", 0, 0.5, 0.3748], ["Cu", "1b", 0, 0, 0.5], ["Cu", "2g", 0, 0, 0.2496]], "relaxed_in": "r²SCAN", "starting_structure": "a calculated one from the Alexandria database"}, "values": {"anisotropy_constant_MJ_per_m3": 0.037, "anisotropy_energy_meV_per_magnetic_atom": 0.052, "easy_axis": "c", "direction_is_clear_of_the_k_point_error": false, "spin_magnetisation_T": 0.12, "orbital_moments_μB": {"spins along c": {"Ni": 0.079, "Pd1": 0.029, "Pd3": 0.01, "Pd4": 0.021, "Pd5": 0.004}, "spins along a": {"Ni": 0.098, "Pd1": 0.025, "Pd3": 0.012, "Pd4": 0.023, "Pd5": 0.005}}}, "ground_state": {"method": "r²SCAN", "program": "dft", "energy_above_hull_meV_per_atom": 15, "magnetic_order": "ferromagnetic"}, "notes_on_the_results": {"notes": ["Spin–orbit coupling is added to the collinear state by second variation. In r²SCAN the spin moments within atomic spheres are Ni 1.08, Pd1 0.22, Pd3 0.11, Pd4 0.22, Pd5 0.05 μB.", "The easy axis comes out as c. Spins at right angles to it, along a, cost 0.052 meV per magnetic atom more, so K = 0.0372 MJ/m³, to within about 0.0292 from the k-points and their smearing. K is too near its error, so which direction is easier isn't settled.", "In meV per magnetic atom, the energy along a less that along c is made of +0.066 from spin–orbit coupling in second variation and −0.013 from the dipolar fields of every atom's moment (without a sample's shape). Half the change in each element's spin–orbit energy is Ni +0.293, Pd −0.260, Cu +0.036. That splits what two elements cause together equally between them, and would add up to the first part if second order were exact.", "The anisotropy field 2|K|/M would be 0.75 T and the hardness 1.74, but no field, magnetic hardness or energy product is given as a value, since K's sign isn't settled.", "The elements' parts nearly cancel, so second variation may be far off a self-consistent result."]}, "run_times": {"this_property": ["r²SCAN single point with force-theorem magnetic anisotropy, 2 runs (16 atoms, 200 k-points, spin-polarised): 69 s and 4.3 min (1,600-point k-mesh for the non-self-consistent bands) on 16 vCPUs (Intel Xeon).", "pymatgen, Ewald sums of magnetic dipoles: 1 s on 4 vCPUs (AMD EPYC).", "Together these used 88 vCPU-minutes."]}}